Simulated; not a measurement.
{"material": "amorphous B₀.₅Si₀.₅O₀.₃₉N₀.₉₁ on GaN", "family": "amorphous insulators on GaN and silicon carbide", "design": {"channel": "GaN", "host": "Si", "guest": "B", "share": 0.5, "nitrogen": 0.7}, "what": "one periodic stack of amorphous B₀.₅Si₀.₅O₀.₃₉N₀.₉₁ and GaN(0001), with two interfaces", "formula": "Ga120B31H18N181O26Si31", "method": "Quenched from the melt with the learned potential PET-MAD, and partly relaxed in r²SCAN with the channel's inner planes held. The barriers use this stack's line-up, HSE06 edges for the channel, and dielectric-dependent PBE0 edges for the vibrating glass. The channel is two mirrored halves, whose backs are capped with hydrogen and face each other across a gap.", "check_against_measurements": {"summary": "Barriers for holes were compared with 18 photoemission values from three groups, mostly of simple oxides on GaN. A change of insulator within one group's values was 0.63 eV off, against 1.03 eV for predicting no change, but among the metal oxides alone it was hardly better than predicting no change. Barriers for electrons failed the same check (1.6 eV off, no better than no change), and oxynitrides, the interface's own dipole and the other properties are unchecked.", "properties": {"barrier for holes": {"bar": "missed, with an error in a change of 0.63 eV, where 0.5 was allowed and predicting no change gives 1.03", "least_change_taken_as_resolved": "0.65 eV"}}, "failed": {"barrier for electrons": "an error in a change of 1.63 eV, against a bar of 0.50 and 1.60 for predicting no change"}}, "known_limit": "Against 12 measured cases on GaN and SiC, ten of this method's conduction edges were within about 0.8 eV, as often high as low. MgO's was about 3 eV too low, and that of an oxide of Al and Ti 1.5 eV too high. So a change in the barrier for electrons between insulators was no better than predicting none.", "caveats": ["By our own rule, a cell is partly crystallised if its cations' strongest Bragg peak is over half a perfect crystal's. Glassy ones have 0.15 to 0.4 of it, and some lie between.", "The hybrid's gaps of these glasses can miss those of real films by about 2 eV either way. Silica's is 9.9 eV against a measured 8.9 (Afanas'ev and Stesmans, 2000), and MgO's barriers on GaN are 2.3 eV for holes and 0.1 for electrons, against a measured 1.2 and 2.8 (Supardan and colleagues, 2019)."], "against_photoemission": "This very pair wasn't compared. In the check's Si₃N₄ on GaN, the barrier for holes is 0.53 eV above one group's measured value. Nitrogen moves the valence edge, and this design may miss by another amount.", "quench_ps": 13.8, "partly_crystallised": false, "strongest_bragg_peak_of_the_cations": 0.149, "barriers_ev": {"electrons": 2.443, "holes": 0.623}, "r2scan_gap_at_one_k_point_ev": 1.327, "largest_force_left_ev_angstrom": 0.079, "structure_from_learned_potential": {"lattice_angstrom": [[9.567, 5.524, 0.0], [-9.567, 5.524, 0.0], [0.0, 0.0, 47.914]], "sites_fractional": [["Ga", 0.9919, 0.4961, 0.5853], ["Ga", 0.1762, 0.8371, 0.5879], ["Ga", 0.9991, 0.997, 0.5917], ["Ga", 0.1574, 0.3294, 0.5793], ["Ga", 0.3245, 0.6686, 0.5842], ["Ga", 0.3245, 0.162, 0.5841], ["Ga", 0.4992, 0.5036, 0.5832], ["Ga", 0.6606, 0.8428, 0.5873], ["Ga", 0.5109, 0.9938, 0.5842], ["Ga", 0.6639, 0.32, 0.589], ["Ga", 0.8281, 0.6647, 0.5849], ["Ga", 0.8228, 0.1505, 0.5858], ["N", 0.1568, 0.6642, 0.5723], ["N", 0.3414, 0.0023, 0.5723], ["N", 0.1577, 0.1633, 0.5716], ["N", 0.3279, 0.4979, 0.5727], ["N", 0.4886, 0.8203, 0.569], ["N", 0.4987, 0.3318, 0.5756], ["N", 0.6644, 0.6718, 0.5724], ["N", 0.839, 0.9947, 0.5725], ["N", 0.6684, 0.1679, 0.5705], ["N", 0.8228, 0.4936, 0.5724], ["N", 0.0038, 0.8338, 0.5754], ["N", 0.9948, 0.3334, 0.5709], ["Ga", 0.1651, 0.6667, 0.5315], ["Ga", 0.3349, 0.9991, 0.5316], ["Ga", 0.1639, 0.1641, 0.5308], ["Ga", 0.3334, 0.5013, 0.5307], ["Ga", 0.4998, 0.8323, 0.5301], ["Ga", 0.5012, 0.3326, 0.5321], ["Ga", 0.6675, 0.6695, 0.5315], ["Ga", 0.8348, 0.9992, 0.5323], ["Ga", 0.6673, 0.1673, 0.5309], ["Ga", 0.8314, 0.4984, 0.5318], ["Ga", 0.0014, 0.8348, 0.533], ["Ga", 0.9975, 0.3333, 0.5305], ["N", 0.0, 0.5, 0.518], ["N", 0.1667, 0.8333, 0.518], ["N", 0.0, 0.0, 0.518], ["N", 0.1667, 0.3333, 0.518], ["N", 0.3333, 0.6667, 0.518], ["N", 0.3333, 0.1667, 0.518], ["N", 0.5, 0.5, 0.518], ["N", 0.6667, 0.8333, 0.518], ["N", 0.5, 0.0, 0.518], ["N", 0.6667, 0.3333, 0.518], ["N", 0.8333, 0.6667, 0.518], ["N", 0.8333, 0.1667, 0.518], ["Ga", 0.0, 0.5, 0.4772], ["Ga", 0.1667, 0.8333, 0.4772], ["Ga", 0.0, 0.0, 0.4772], ["Ga", 0.1667, 0.3333, 0.4772], ["Ga", 0.3333, 0.6667, 0.4772], ["Ga", 0.3333, 0.1667, 0.4772], ["Ga", 0.5, 0.5, 0.4772], ["Ga", 0.6667, 0.8333, 0.4772], ["Ga", 0.5, 0.0, 0.4772], ["Ga", 0.6667, 0.3333, 0.4772], ["Ga", 0.8333, 0.6667, 0.4772], ["Ga", 0.8333, 0.1667, 0.4772], ["N", 0.1667, 0.6667, 0.4638], ["N", 0.3333, 1.0, 0.4638], ["N", 0.1667, 0.1667, 0.4638], ["N", 0.3333, 0.5, 0.4638], ["N", 0.5, 0.8333, 0.4638], ["N", 0.5, 0.3333, 0.4638], ["N", 0.6667, 0.6667, 0.4638], ["N", 0.8333, 1.0, 0.4638], ["N", 0.6667, 0.1667, 0.4638], ["N", 0.8333, 0.5, 0.4638], ["N", 0.0, 0.8333, 0.4638], ["N", 1.0, 0.3333, 0.4638], ["Ga", 0.1667, 0.6667, 0.423], ["Ga", 0.3333, 1.0, 0.423], ["Ga", 0.1667, 0.1667, 0.423], ["Ga", 0.3333, 0.5, 0.423], ["Ga", 0.5, 0.8333, 0.423], ["Ga", 0.5, 0.3333, 0.423], ["Ga", 0.6667, 0.6667, 0.423], ["Ga", 0.8333, 1.0, 0.423], ["Ga", 0.6667, 0.1667, 0.423], ["Ga", 0.8333, 0.5, 0.423], ["Ga", 0.0, 0.8333, 0.423], ["Ga", 1.0, 0.3333, 0.423], ["N", 0.0, 0.5, 0.4096], ["N", 0.1667, 0.8333, 0.4096], ["N", 0.0, 0.0, 0.4096], ["N", 0.1667, 0.3333, 0.4096], ["N", 0.3333, 0.6667, 0.4096], ["N", 0.3333, 0.1667, 0.4096], ["N", 0.5, 0.5, 0.4096], ["N", 0.6667, 0.8333, 0.4096], ["N", 0.5, 0.0, 0.4096], ["N", 0.6667, 0.3333, 0.4096], ["N", 0.8333, 0.6667, 0.4096], ["N", 0.8333, 0.1667, 0.4096], ["Ga", 0.0, 0.5, 0.3688], ["Ga", 0.1667, 0.8333, 0.3688], ["Ga", 0.0, 0.0, 0.3688], ["Ga", 0.1667, 0.3333, 0.3688], ["Ga", 0.3333, 0.6667, 0.3688], ["Ga", 0.3333, 0.1667, 0.3688], ["Ga", 0.5, 0.5, 0.3688], ["Ga", 0.6667, 0.8333, 0.3688], ["Ga", 0.5, 0.0, 0.3688], ["Ga", 0.6667, 0.3333, 0.3688], ["Ga", 0.8333, 0.6667, 0.3688], ["Ga", 0.8333, 0.1667, 0.3688], ["N", 0.1667, 0.6667, 0.3554], ["N", 0.3333, 1.0, 0.3554], ["N", 0.1667, 0.1667, 0.3554], ["N", 0.3333, 0.5, 0.3554], ["N", 0.5, 0.8333, 0.3554], ["N", 0.5, 0.3333, 0.3554], ["N", 0.6667, 0.6667, 0.3554], ["N", 0.8333, 1.0, 0.3554], ["N", 0.6667, 0.1667, 0.3554], ["N", 0.8333, 0.5, 0.3554], ["N", 0.0, 0.8333, 0.3554], ["N", 1.0, 0.3333, 0.3554], ["H", 0.3333, 1.0, 0.3341], ["H", 0.1667, 0.1667, 0.3341], ["H", 0.3333, 0.5, 0.3341], ["H", 0.5, 0.8333, 0.3341], ["H", 0.6667, 0.6667, 0.3341], ["H", 0.6667, 0.1667, 0.3341], ["H", 0.8333, 0.5, 0.3341], ["H", 0.0, 0.8333, 0.3341], ["H", 1.0, 0.3333, 0.3341], ["Ga", 0.0114, 0.5068, 0.0015], ["Ga", 0.1716, 0.8309, 0.0069], ["Ga", 0.0129, 0.0013, 0.9996], ["Ga", 0.1753, 0.3427, 0.0014], ["Ga", 0.3415, 0.6814, 0.9992], ["Ga", 0.3336, 0.1696, 0.0028], ["Ga", 0.4996, 0.5047, 0.0019], ["Ga", 0.671, 0.8332, 0.9966], ["Ga", 0.5068, 0.0085, 0.9982], ["Ga", 0.6677, 0.3363, 0.9988], ["Ga", 0.8307, 0.6644, 0.9997], ["Ga", 0.846, 0.1699, 0.9995], ["N", 0.1753, 0.6705, 0.0168], ["N", 0.3366, 0.0031, 0.0136], ["N", 0.1705, 0.1714, 0.0153], ["N", 0.3371, 0.5117, 0.0136], ["N", 0.5119, 0.8439, 0.0126], ["N", 0.5029, 0.3351, 0.0137], ["N", 0.6691, 0.6709, 0.0145], ["N", 0.8401, 0.9971, 0.0118], ["N", 0.6761, 0.1735, 0.0114], ["N", 0.8362, 0.4995, 0.0125], ["N", 0.002, 0.8303, 0.0126], ["N", 0.0065, 0.3386, 0.0144], ["Ga", 0.1679, 0.6655, 0.0563], ["Ga", 0.3356, 0.0014, 0.0551], ["Ga", 0.1665, 0.1673, 0.0552], ["Ga", 0.3335, 0.502, 0.0543], ["Ga", 0.5023, 0.8344, 0.0533], ["Ga", 0.5013, 0.3343, 0.0546], ["Ga", 0.667, 0.6683, 0.0544], ["Ga", 0.833, 0.9984, 0.0532], ["Ga", 0.6684, 0.1678, 0.0533], ["Ga", 0.8334, 0.4997, 0.0538], ["Ga", 0.9984, 0.8329, 0.0547], ["Ga", 0.0006, 0.3337, 0.0546], ["N", 0.0, 0.5, 0.0676], ["N", 0.1667, 0.8333, 0.0676], ["N", 0.0, 0.0, 0.0676], ["N", 0.1667, 0.3333, 0.0676], ["N", 0.3333, 0.6667, 0.0676], ["N", 0.3333, 0.1667, 0.0676], ["N", 0.5, 0.5, 0.0676], ["N", 0.6667, 0.8333, 0.0676], ["N", 0.5, 0.0, 0.0676], ["N", 0.6667, 0.3333, 0.0676], ["N", 0.8333, 0.6667, 0.0676], ["N", 0.8333, 0.1667, 0.0676], ["Ga", 0.0, 0.5, 0.1084], ["Ga", 0.1667, 0.8333, 0.1084], ["Ga", 0.0, 0.0, 0.1084], ["Ga", 0.1667, 0.3333, 0.1084], ["Ga", 0.3333, 0.6667, 0.1084], ["Ga", 0.3333, 0.1667, 0.1084], ["Ga", 0.5, 0.5, 0.1084], ["Ga", 0.6667, 0.8333, 0.1084], ["Ga", 0.5, 0.0, 0.1084], ["Ga", 0.6667, 0.3333, 0.1084], ["Ga", 0.8333, 0.6667, 0.1084], ["Ga", 0.8333, 0.1667, 0.1084], ["N", 0.1667, 0.6667, 0.1218], ["N", 0.3333, 1.0, 0.1218], ["N", 0.1667, 0.1667, 0.1218], ["N", 0.3333, 0.5, 0.1218], ["N", 0.5, 0.8333, 0.1218], ["N", 0.5, 0.3333, 0.1218], ["N", 0.6667, 0.6667, 0.1218], ["N", 0.8333, 1.0, 0.1218], ["N", 0.6667, 0.1667, 0.1218], ["N", 0.8333, 0.5, 0.1218], ["N", 0.0, 0.8333, 0.1218], ["N", 1.0, 0.3333, 0.1218], ["Ga", 0.1667, 0.6667, 0.1626], ["Ga", 0.3333, 1.0, 0.1626], ["Ga", 0.1667, 0.1667, 0.1626], ["Ga", 0.3333, 0.5, 0.1626], ["Ga", 0.5, 0.8333, 0.1626], ["Ga", 0.5, 0.3333, 0.1626], ["Ga", 0.6667, 0.6667, 0.1626], ["Ga", 0.8333, 1.0, 0.1626], ["Ga", 0.6667, 0.1667, 0.1626], ["Ga", 0.8333, 0.5, 0.1626], ["Ga", 0.0, 0.8333, 0.1626], ["Ga", 1.0, 0.3333, 0.1626], ["N", 0.0, 0.5, 0.176], ["N", 0.1667, 0.8333, 0.176], ["N", 0.0, 0.0, 0.176], ["N", 0.1667, 0.3333, 0.176], ["N", 0.3333, 0.6667, 0.176], ["N", 0.3333, 0.1667, 0.176], ["N", 0.5, 0.5, 0.176], ["N", 0.6667, 0.8333, 0.176], ["N", 0.5, 0.0, 0.176], ["N", 0.6667, 0.3333, 0.176], ["N", 0.8333, 0.6667, 0.176], ["N", 0.8333, 0.1667, 0.176], ["Ga", 0.0, 0.5, 0.2168], ["Ga", 0.1667, 0.8333, 0.2168], ["Ga", 0.0, 0.0, 0.2168], ["Ga", 0.1667, 0.3333, 0.2168], ["Ga", 0.3333, 0.6667, 0.2168], ["Ga", 0.3333, 0.1667, 0.2168], ["Ga", 0.5, 0.5, 0.2168], ["Ga", 0.6667, 0.8333, 0.2168], ["Ga", 0.5, 0.0, 0.2168], ["Ga", 0.6667, 0.3333, 0.2168], ["Ga", 0.8333, 0.6667, 0.2168], ["Ga", 0.8333, 0.1667, 0.2168], ["N", 0.1667, 0.6667, 0.2302], ["N", 0.3333, 1.0, 0.2302], ["N", 0.1667, 0.1667, 0.2302], ["N", 0.3333, 0.5, 0.2302], ["N", 0.5, 0.8333, 0.2302], ["N", 0.5, 0.3333, 0.2302], ["N", 0.6667, 0.6667, 0.2302], ["N", 0.8333, 1.0, 0.2302], ["N", 0.6667, 0.1667, 0.2302], ["N", 0.8333, 0.5, 0.2302], ["N", 0.0, 0.8333, 0.2302], ["N", 1.0, 0.3333, 0.2302], ["H", 0.3333, 1.0, 0.2515], ["H", 0.1667, 0.1667, 0.2515], ["H", 0.3333, 0.5, 0.2515], ["H", 0.5, 0.8333, 0.2515], ["H", 0.6667, 0.6667, 0.2515], ["H", 0.6667, 0.1667, 0.2515], ["H", 0.8333, 0.5, 0.2515], ["H", 0.0, 0.8333, 0.2515], ["H", 1.0, 0.3333, 0.2515], ["N", 0.0141, 0.5497, 0.7995], ["N", 0.365, 0.2004, 0.7249], ["N", 0.1569, 0.4803, 0.684], ["N", 0.2244, 0.9872, 0.9247], ["Si", 0.8924, 0.5679, 0.7789], ["N", 0.6329, 0.353, 0.9548], ["O", 0.9072, 0.2112, 0.6204], ["N", 0.1321, 0.7162, 0.9272], ["O", 0.1915, 0.3223, 0.9636], ["N", 0.6947, 0.8042, 0.636], ["N", 0.6789, 0.259, 0.6301], ["B", 0.3102, 0.2877, 0.7163], ["Si", 0.7101, 0.8494, 0.7815], ["N", 0.5534, 0.0224, 0.6596], ["N", 0.4396, 0.0085, 0.7064], ["Si", 0.3667, 0.8788, 0.7317], ["O", 0.9677, 0.7339, 0.7684], ["B", 0.88, 0.962, 0.8363], ["Si", 0.332, 0.0486, 0.8936], ["Si", 0.0304, 0.0445, 0.7905], ["N", 0.0822, 0.0359, 0.9611], ["O", 0.4182, 0.2823, 0.779], ["N", 0.1046, 0.6283, 0.8543], ["Si", 0.5674, 0.0623, 0.9258], ["Si", 0.4684, 0.3428, 0.9493], ["B", 0.2104, 0.0572, 0.9482], ["N", 0.7891, 0.9995, 0.6639], ["B", 0.1299, 0.3353, 0.8037], ["Si", 0.1982, 0.3526, 0.6707], ["Si", 0.0618, 0.1752, 0.9535], ["N", 0.6738, 0.8478, 0.7457], ["N", 0.4255, 0.6269, 0.6725], ["B", 0.1748, 0.8464, 0.9133], ["B", 0.7495, 0.5069, 0.9495], ["N", 0.7987, 0.955, 0.9029], ["O", 0.2532, 0.4085, 0.6387], ["Si", 0.1573, 0.58, 0.7787], ["Si", 0.8534, 0.3013, 0.6363], ["O", 0.5739, 0.2188, 0.8085], ["O", 0.3418, 0.7285, 0.7194], ["Si", 0.2682, 0.0202, 0.6408], ["B", 0.5603, 0.1444, 0.645], ["O", 0.7375, 0.1136, 0.758], ["O", 0.4163, 0.3247, 0.9181], ["N", 0.3323, 0.3665, 0.6916], ["N", 0.8775, 0.9909, 0.774], ["N", 0.536, 0.5958, 0.7233], ["Si", 0.8127, 0.0292, 0.7436], ["N", 0.5047, 0.5015, 0.9621], ["Si", 0.4469, 0.869, 0.7902], ["N", 0.6328, 0.9759, 0.6105], ["B", 0.0096, 0.4163, 0.6883], ["N", 0.3286, 0.748, 0.9628], ["O", 0.3139, 0.1666, 0.8756], ["Si", 0.9, 0.1413, 0.6831], ["B", 0.296, 0.7827, 0.6391], ["B", 0.7264, 0.3317, 0.9339], ["Si", 0.3731, 0.5754, 0.6385], ["N", 0.6845, 0.7, 0.7943], ["Si", 0.907, 0.2523, 0.9327], ["B", 0.4376, 0.9464, 0.6789], ["N", 0.6079, 0.8955, 0.8027], ["N", 0.951, 0.4754, 0.6251], ["B", 0.0962, 0.2602, 0.892], ["N", 0.9106, 0.1753, 0.963], ["B", 0.1622, 0.7482, 0.8669], ["Si", 0.6578, 0.636, 0.6408], ["N", 0.064, 0.1857, 0.6687], ["O", 0.3435, 0.1827, 0.962], ["Si", 0.6429, 0.9471, 0.644], ["B", 0.6052, 0.0857, 0.7559], ["B", 0.9135, 0.0874, 0.8977], ["N", 0.4949, 0.1036, 0.9007], ["Si", 0.5746, 0.2971, 0.7798], ["O", 0.224, 0.8468, 0.7478], ["O", 0.6236, 0.0757, 0.8354], ["N", 0.0653, 0.5695, 0.9655], ["B", 0.7555, 0.8476, 0.8817], ["B", 0.8049, 0.377, 0.6908], ["Si", 0.3016, 0.6582, 0.6881], ["B", 0.212, 0.3759, 0.7582], ["N", 0.6089, 0.5309, 0.6712], ["N", 0.8823, 0.2948, 0.6729], ["B", 0.4471, 0.8715, 0.9499], ["Si", 0.8507, 0.5304, 0.639], ["N", 0.976, 0.1837, 0.8742], ["Si", 0.0202, 0.4884, 0.8333], ["B", 0.9713, 0.4942, 0.7355], ["Si", 0.6513, 0.8323, 0.9244], ["B", 0.6058, 0.7235, 0.7324], ["N", 0.3233, 0.6822, 0.6244], ["O", 0.8158, 0.8596, 0.8563], ["O", 0.5015, 0.5586, 0.6231], ["N", 0.4989, 0.4722, 0.8716], ["N", 0.0545, 0.8897, 0.7166], ["B", 0.5306, 0.0892, 0.8186], ["Si", 0.4813, 0.5317, 0.6915], ["B", 0.1888, 0.6891, 0.9536], ["N", 0.6433, 0.3236, 0.6972], ["Si", 0.0897, 0.869, 0.7496], ["O", 0.3077, 0.7122, 0.788], ["Si", 0.9283, 0.2312, 0.8441], ["N", 0.2438, 0.8657, 0.6264], ["Si", 0.514, 0.19, 0.7171], ["N", 0.8133, 0.4933, 0.6722], ["N", 0.486, 0.9423, 0.7579], ["B", 0.6818, 0.5845, 0.7913], ["N", 0.8271, 0.4785, 0.9294], ["N", 0.9669, 0.979, 0.6329], ["N", 0.0789, 0.365, 0.8278], ["N", 0.0205, 0.1867, 0.9183], ["N", 0.5355, 0.8886, 0.9251], ["N", 0.8985, 0.1145, 0.7166], ["O", 0.8761, 0.3497, 0.8468], ["N", 0.4926, 0.0111, 0.9594], ["N", 0.5779, 0.202, 0.7514], ["Si", 0.0023, 0.5456, 0.9322], ["B", 0.1077, 0.9492, 0.693], ["Si", 0.2903, 0.1822, 0.7578], ["N", 0.9346, 0.4402, 0.7089], ["N", 0.7379, 0.212, 0.9283], ["O", 0.01, 0.4098, 0.9206], ["N", 0.6533, 0.7711, 0.9571], ["Si", 0.3713, 0.3279, 0.886], ["N", 0.7083, 0.4765, 0.7881], ["B", 0.6712, 0.448, 0.68], ["N", 0.185, 0.4361, 0.78], ["N", 0.324, 0.8039, 0.67], ["N", 0.2122, 0.8671, 0.8833], ["O", 0.1242, 0.2102, 0.7989], ["B", 0.6837, 0.0064, 0.8228], ["O", 0.2304, 0.3437, 0.8871], ["N", 0.15, 0.0259, 0.7696], ["B", 0.8315, 0.9269, 0.6441], ["N", 0.1563, 0.0131, 0.6676], ["O", 0.2318, 0.1044, 0.618], ["B", 0.5661, 0.5946, 0.8826], ["O", 0.1057, 0.5653, 0.7464], ["N", 0.6407, 0.7242, 0.8948], ["O", 0.8623, 0.4716, 0.7519], ["O", 0.9835, 0.9612, 0.8209], ["B", 0.0671, 0.0688, 0.6541], ["O", 0.4323, 0.1395, 0.6475], ["N", 0.7724, 0.6309, 0.9616], ["O", 0.412, 0.9691, 0.8102], ["N", 0.8292, 0.0619, 0.8308], ["N", 0.2334, 0.293, 0.7419], ["B", 0.6407, 0.6321, 0.9588], ["N", 0.7824, 0.6163, 0.624]]}, "structure_after_r2scan": {"lattice_angstrom": [[9.567, 5.524, 0.0], [-9.567, 5.524, 0.0], [0.0, 0.0, 47.914]], "sites_fractional": [["Ga", 0.9929, 0.4976, 0.5855], ["Ga", 0.1781, 0.8386, 0.5879], ["Ga", 0.0022, 0.9989, 0.5917], ["Ga", 0.1573, 0.3301, 0.5802], ["Ga", 0.3261, 0.6694, 0.5844], ["Ga", 0.3259, 0.1627, 0.5839], ["Ga", 0.5002, 0.5052, 0.5835], ["Ga", 0.6631, 0.845, 0.5877], ["Ga", 0.5119, 0.9955, 0.5841], ["Ga", 0.6654, 0.3217, 0.5891], ["Ga", 0.8294, 0.6661, 0.585], ["Ga", 0.8207, 0.1494, 0.5865], ["N", 0.1585, 0.6655, 0.5723], ["N", 0.3427, 0.0033, 0.5721], ["N", 0.1593, 0.1652, 0.5715], ["N", 0.3288, 0.4985, 0.5728], ["N", 0.4903, 0.8214, 0.5691], ["N", 0.4997, 0.3334, 0.5755], ["N", 0.6655, 0.6728, 0.5724], ["N", 0.8411, 0.9961, 0.5726], ["N", 0.6691, 0.1701, 0.5702], ["N", 0.824, 0.4952, 0.5725], ["N", 0.0053, 0.8347, 0.5753], ["N", 0.9956, 0.335, 0.5711], ["Ga", 0.1652, 0.6669, 0.5317], ["Ga", 0.3352, 0.9994, 0.5316], ["Ga", 0.1639, 0.1647, 0.531], ["Ga", 0.3331, 0.5011, 0.531], ["Ga", 0.4998, 0.8323, 0.5302], ["Ga", 0.5015, 0.3329, 0.5323], ["Ga", 0.6677, 0.6697, 0.5317], ["Ga", 0.835, 0.9995, 0.5324], ["Ga", 0.6676, 0.1677, 0.5309], ["Ga", 0.8314, 0.4985, 0.532], ["Ga", 0.0016, 0.8349, 0.5331], ["Ga", 0.9978, 0.3335, 0.5309], ["N", 0.0, 0.5, 0.518], ["N", 0.1667, 0.8333, 0.518], ["N", 0.0, 0.0, 0.518], ["N", 0.1667, 0.3333, 0.518], ["N", 0.3333, 0.6667, 0.518], ["N", 0.3333, 0.1667, 0.518], ["N", 0.5, 0.5, 0.518], ["N", 0.6667, 0.8333, 0.518], ["N", 0.5, 0.0, 0.518], ["N", 0.6667, 0.3333, 0.518], ["N", 0.8333, 0.6667, 0.518], ["N", 0.8333, 0.1667, 0.518], ["Ga", 0.0, 0.5, 0.4772], ["Ga", 0.1667, 0.8333, 0.4772], ["Ga", 0.0, 0.0, 0.4772], ["Ga", 0.1667, 0.3333, 0.4772], ["Ga", 0.3333, 0.6667, 0.4772], ["Ga", 0.3333, 0.1667, 0.4772], ["Ga", 0.5, 0.5, 0.4772], ["Ga", 0.6667, 0.8333, 0.4772], ["Ga", 0.5, 0.0, 0.4772], ["Ga", 0.6667, 0.3333, 0.4772], ["Ga", 0.8333, 0.6667, 0.4772], ["Ga", 0.8333, 0.1667, 0.4772], ["N", 0.1667, 0.6667, 0.4638], ["N", 0.3333, 1.0, 0.4638], ["N", 0.1667, 0.1667, 0.4638], ["N", 0.3333, 0.5, 0.4638], ["N", 0.5, 0.8333, 0.4638], ["N", 0.5, 0.3333, 0.4638], ["N", 0.6667, 0.6667, 0.4638], ["N", 0.8333, 1.0, 0.4638], ["N", 0.6667, 0.1667, 0.4638], ["N", 0.8333, 0.5, 0.4638], ["N", 0.0, 0.8333, 0.4638], ["N", 1.0, 0.3333, 0.4638], ["Ga", 0.1667, 0.6667, 0.423], ["Ga", 0.3333, 1.0, 0.423], ["Ga", 0.1667, 0.1667, 0.423], ["Ga", 0.3333, 0.5, 0.423], ["Ga", 0.5, 0.8333, 0.423], ["Ga", 0.5, 0.3333, 0.423], ["Ga", 0.6667, 0.6667, 0.423], ["Ga", 0.8333, 1.0, 0.423], ["Ga", 0.6667, 0.1667, 0.423], ["Ga", 0.8333, 0.5, 0.423], ["Ga", 0.0, 0.8333, 0.423], ["Ga", 1.0, 0.3333, 0.423], ["N", 0.0, 0.5, 0.4096], ["N", 0.1667, 0.8333, 0.4096], ["N", 0.0, 0.0, 0.4096], ["N", 0.1667, 0.3333, 0.4096], ["N", 0.3333, 0.6667, 0.4096], ["N", 0.3333, 0.1667, 0.4096], ["N", 0.5, 0.5, 0.4096], ["N", 0.6667, 0.8333, 0.4096], ["N", 0.5, 0.0, 0.4096], ["N", 0.6667, 0.3333, 0.4096], ["N", 0.8333, 0.6667, 0.4096], ["N", 0.8333, 0.1667, 0.4096], ["Ga", 0.0, 0.5, 0.3688], ["Ga", 0.1667, 0.8333, 0.3688], ["Ga", 0.0, 0.0, 0.3688], ["Ga", 0.1667, 0.3333, 0.3688], ["Ga", 0.3333, 0.6667, 0.3688], ["Ga", 0.3333, 0.1667, 0.3688], ["Ga", 0.5, 0.5, 0.3688], ["Ga", 0.6667, 0.8333, 0.3688], ["Ga", 0.5, 0.0, 0.3688], ["Ga", 0.6667, 0.3333, 0.3688], ["Ga", 0.8333, 0.6667, 0.3688], ["Ga", 0.8333, 0.1667, 0.3688], ["N", 0.1667, 0.6667, 0.3554], ["N", 0.3333, 1.0, 0.3554], ["N", 0.1667, 0.1667, 0.3554], ["N", 0.3333, 0.5, 0.3554], ["N", 0.5, 0.8333, 0.3554], ["N", 0.5, 0.3333, 0.3554], ["N", 0.6667, 0.6667, 0.3554], ["N", 0.8333, 1.0, 0.3554], ["N", 0.6667, 0.1667, 0.3554], ["N", 0.8333, 0.5, 0.3554], ["N", 0.0, 0.8333, 0.3554], ["N", 1.0, 0.3333, 0.3554], ["H", 0.3333, 1.0, 0.3341], ["H", 0.1667, 0.1667, 0.3341], ["H", 0.3333, 0.5, 0.3341], ["H", 0.5, 0.8333, 0.3341], ["H", 0.6667, 0.6667, 0.3341], ["H", 0.6667, 0.1667, 0.3341], ["H", 0.8333, 0.5, 0.3341], ["H", 0.0, 0.8333, 0.3341], ["H", 1.0, 0.3333, 0.3341], ["Ga", 0.0074, 0.5028, 0.0011], ["Ga", 0.1696, 0.8281, 0.0063], ["Ga", 0.009, 0.9983, 0.9997], ["Ga", 0.1711, 0.3388, 0.001], ["Ga", 0.3373, 0.6775, 0.9988], ["Ga", 0.3299, 0.1663, 0.0025], ["Ga", 0.496, 0.5011, 0.0012], ["Ga", 0.6675, 0.8291, 0.9961], ["Ga", 0.5032, 0.0049, 0.9976], ["Ga", 0.6634, 0.3325, 0.9985], ["Ga", 0.8283, 0.6611, 0.999], ["Ga", 0.8415, 0.1666, 0.9997], ["N", 0.1716, 0.6667, 0.0165], ["N", 0.334, 0.0007, 0.0135], ["N", 0.1678, 0.1687, 0.0153], ["N", 0.3336, 0.508, 0.0133], ["N", 0.5084, 0.8404, 0.0123], ["N", 0.4993, 0.3321, 0.0136], ["N", 0.6662, 0.6671, 0.014], ["N", 0.8366, 0.9937, 0.0118], ["N", 0.6718, 0.17, 0.0114], ["N", 0.8325, 0.4963, 0.0124], ["N", 0.9994, 0.8272, 0.0125], ["N", 0.0034, 0.3352, 0.0144], ["Ga", 0.1676, 0.6652, 0.056], ["Ga", 0.3351, 0.0011, 0.0548], ["Ga", 0.1664, 0.1672, 0.055], ["Ga", 0.333, 0.5016, 0.0541], ["Ga", 0.502, 0.8341, 0.053], ["Ga", 0.5008, 0.3339, 0.0544], ["Ga", 0.6666, 0.6679, 0.054], ["Ga", 0.8325, 0.9978, 0.0531], ["Ga", 0.6676, 0.1674, 0.0532], ["Ga", 0.8329, 0.4993, 0.0536], ["Ga", 0.9982, 0.8324, 0.0544], ["Ga", 0.0005, 0.3335, 0.0544], ["N", 0.0, 0.5, 0.0676], ["N", 0.1667, 0.8333, 0.0676], ["N", 0.0, 0.0, 0.0676], ["N", 0.1667, 0.3333, 0.0676], ["N", 0.3333, 0.6667, 0.0676], ["N", 0.3333, 0.1667, 0.0676], ["N", 0.5, 0.5, 0.0676], ["N", 0.6667, 0.8333, 0.0676], ["N", 0.5, 0.0, 0.0676], ["N", 0.6667, 0.3333, 0.0676], ["N", 0.8333, 0.6667, 0.0676], ["N", 0.8333, 0.1667, 0.0676], ["Ga", 0.0, 0.5, 0.1084], ["Ga", 0.1667, 0.8333, 0.1084], ["Ga", 0.0, 0.0, 0.1084], ["Ga", 0.1667, 0.3333, 0.1084], ["Ga", 0.3333, 0.6667, 0.1084], ["Ga", 0.3333, 0.1667, 0.1084], ["Ga", 0.5, 0.5, 0.1084], ["Ga", 0.6667, 0.8333, 0.1084], ["Ga", 0.5, 0.0, 0.1084], ["Ga", 0.6667, 0.3333, 0.1084], ["Ga", 0.8333, 0.6667, 0.1084], ["Ga", 0.8333, 0.1667, 0.1084], ["N", 0.1667, 0.6667, 0.1218], ["N", 0.3333, 1.0, 0.1218], ["N", 0.1667, 0.1667, 0.1218], ["N", 0.3333, 0.5, 0.1218], ["N", 0.5, 0.8333, 0.1218], ["N", 0.5, 0.3333, 0.1218], ["N", 0.6667, 0.6667, 0.1218], ["N", 0.8333, 1.0, 0.1218], ["N", 0.6667, 0.1667, 0.1218], ["N", 0.8333, 0.5, 0.1218], ["N", 0.0, 0.8333, 0.1218], ["N", 1.0, 0.3333, 0.1218], ["Ga", 0.1667, 0.6667, 0.1626], ["Ga", 0.3333, 1.0, 0.1626], ["Ga", 0.1667, 0.1667, 0.1626], ["Ga", 0.3333, 0.5, 0.1626], ["Ga", 0.5, 0.8333, 0.1626], ["Ga", 0.5, 0.3333, 0.1626], ["Ga", 0.6667, 0.6667, 0.1626], ["Ga", 0.8333, 1.0, 0.1626], ["Ga", 0.6667, 0.1667, 0.1626], ["Ga", 0.8333, 0.5, 0.1626], ["Ga", 0.0, 0.8333, 0.1626], ["Ga", 1.0, 0.3333, 0.1626], ["N", 0.0, 0.5, 0.176], ["N", 0.1667, 0.8333, 0.176], ["N", 0.0, 0.0, 0.176], ["N", 0.1667, 0.3333, 0.176], ["N", 0.3333, 0.6667, 0.176], ["N", 0.3333, 0.1667, 0.176], ["N", 0.5, 0.5, 0.176], ["N", 0.6667, 0.8333, 0.176], ["N", 0.5, 0.0, 0.176], ["N", 0.6667, 0.3333, 0.176], ["N", 0.8333, 0.6667, 0.176], ["N", 0.8333, 0.1667, 0.176], ["Ga", 0.0, 0.5, 0.2168], ["Ga", 0.1667, 0.8333, 0.2168], ["Ga", 0.0, 0.0, 0.2168], ["Ga", 0.1667, 0.3333, 0.2168], ["Ga", 0.3333, 0.6667, 0.2168], ["Ga", 0.3333, 0.1667, 0.2168], ["Ga", 0.5, 0.5, 0.2168], ["Ga", 0.6667, 0.8333, 0.2168], ["Ga", 0.5, 0.0, 0.2168], ["Ga", 0.6667, 0.3333, 0.2168], ["Ga", 0.8333, 0.6667, 0.2168], ["Ga", 0.8333, 0.1667, 0.2168], ["N", 0.1667, 0.6667, 0.2302], ["N", 0.3333, 1.0, 0.2302], ["N", 0.1667, 0.1667, 0.2302], ["N", 0.3333, 0.5, 0.2302], ["N", 0.5, 0.8333, 0.2302], ["N", 0.5, 0.3333, 0.2302], ["N", 0.6667, 0.6667, 0.2302], ["N", 0.8333, 1.0, 0.2302], ["N", 0.6667, 0.1667, 0.2302], ["N", 0.8333, 0.5, 0.2302], ["N", 0.0, 0.8333, 0.2302], ["N", 1.0, 0.3333, 0.2302], ["H", 0.3333, 1.0, 0.2515], ["H", 0.1667, 0.1667, 0.2515], ["H", 0.3333, 0.5, 0.2515], ["H", 0.5, 0.8333, 0.2515], ["H", 0.6667, 0.6667, 0.2515], ["H", 0.6667, 0.1667, 0.2515], ["H", 0.8333, 0.5, 0.2515], ["H", 0.0, 0.8333, 0.2515], ["H", 1.0, 0.3333, 0.2515], ["N", 0.0075, 0.5488, 0.7996], ["N", 0.3633, 0.2037, 0.7251], ["N", 0.1585, 0.4847, 0.6841], ["N", 0.2166, 0.9805, 0.925], ["Si", 0.8898, 0.5739, 0.779], ["N", 0.6276, 0.3448, 0.9546], ["O", 0.9097, 0.2179, 0.6204], ["N", 0.1245, 0.7091, 0.9266], ["O", 0.182, 0.3155, 0.9632], ["N", 0.6978, 0.8104, 0.6351], ["N", 0.6805, 0.2609, 0.6298], ["B", 0.3108, 0.2928, 0.7169], ["Si", 0.7041, 0.8517, 0.782], ["N", 0.5539, 0.0261, 0.6594], ["N", 0.441, 0.0136, 0.7063], ["Si", 0.3655, 0.8839, 0.7319], ["O", 0.9664, 0.7405, 0.7688], ["B", 0.8742, 0.9607, 0.8362], ["Si", 0.3239, 0.0424, 0.8935], ["Si", 0.027, 0.046, 0.7905], ["N", 0.0737, 0.0292, 0.9609], ["O", 0.416, 0.2856, 0.7796], ["N", 0.0936, 0.6226, 0.8548], ["Si", 0.5598, 0.0542, 0.9252], ["Si", 0.4634, 0.3363, 0.9488], ["B", 0.2029, 0.0515, 0.9483], ["N", 0.7908, 0.0045, 0.6637], ["B", 0.1256, 0.3363, 0.8037], ["Si", 0.1999, 0.3562, 0.6713], ["Si", 0.0514, 0.1677, 0.9535], ["N", 0.6679, 0.8502, 0.7461], ["N", 0.4282, 0.6317, 0.6729], ["B", 0.1666, 0.84, 0.9131], ["B", 0.744, 0.499, 0.949], ["N", 0.7876, 0.9477, 0.902], ["O", 0.2563, 0.4115, 0.6391], ["Si", 0.1535, 0.5821, 0.7794], ["Si", 0.8555, 0.3068, 0.6367], ["O", 0.575, 0.2229, 0.8087], ["O", 0.3444, 0.7342, 0.7196], ["Si", 0.2692, 0.0215, 0.6408], ["B", 0.5617, 0.1483, 0.6451], ["O", 0.7349, 0.1165, 0.7581], ["O", 0.4169, 0.3193, 0.9174], ["N", 0.3345, 0.3711, 0.692], ["N", 0.8729, 0.9912, 0.7743], ["N", 0.5381, 0.5977, 0.7238], ["Si", 0.8086, 0.0301, 0.7439], ["N", 0.4993, 0.4956, 0.9614], ["Si", 0.4416, 0.874, 0.7905], ["N", 0.6366, 0.9814, 0.6101], ["B", 0.0117, 0.4207, 0.6888], ["N", 0.3198, 0.7409, 0.9626], ["O", 0.3046, 0.1598, 0.8755], ["Si", 0.9007, 0.1449, 0.6835], ["B", 0.2997, 0.7857, 0.6392], ["B", 0.7194, 0.3236, 0.9329], ["Si", 0.376, 0.5784, 0.6391], ["N", 0.6811, 0.7043, 0.7955], ["Si", 0.8993, 0.2465, 0.9325], ["B", 0.4399, 0.951, 0.6792], ["N", 0.6015, 0.8979, 0.8029], ["N", 0.9536, 0.4814, 0.6252], ["B", 0.0861, 0.2526, 0.8925], ["N", 0.901, 0.17, 0.963], ["B", 0.1531, 0.7439, 0.8667], ["Si", 0.6614, 0.6421, 0.6411], ["N", 0.0649, 0.1893, 0.6689], ["O", 0.3362, 0.1777, 0.9618], ["Si", 0.6445, 0.9523, 0.6439], ["B", 0.6033, 0.0907, 0.7563], ["B", 0.9023, 0.0807, 0.8972], ["N", 0.487, 0.0969, 0.9004], ["Si", 0.5729, 0.3017, 0.7804], ["O", 0.2191, 0.8491, 0.7463], ["O", 0.6176, 0.0759, 0.8363], ["N", 0.0547, 0.5626, 0.9649], ["B", 0.746, 0.8405, 0.8807], ["B", 0.8069, 0.3816, 0.6912], ["Si", 0.3037, 0.6628, 0.6886], ["B", 0.2109, 0.3806, 0.759], ["N", 0.6119, 0.5367, 0.6713], ["N", 0.8846, 0.299, 0.6732], ["B", 0.4394, 0.8626, 0.9496], ["Si", 0.8591, 0.5419, 0.6399], ["N", 0.9679, 0.18, 0.8744], ["Si", 0.0106, 0.4843, 0.8334], ["B", 0.9714, 0.5009, 0.7357], ["Si", 0.6425, 0.8243, 0.9236], ["B", 0.6037, 0.7249, 0.7333], ["N", 0.3279, 0.6857, 0.6244], ["O", 0.8077, 0.8548, 0.8556], ["O", 0.5051, 0.5637, 0.6232], ["N", 0.4845, 0.4646, 0.8704], ["N", 0.0494, 0.8941, 0.7163], ["B", 0.5276, 0.093, 0.8193], ["Si", 0.4839, 0.5358, 0.6919], ["B", 0.1799, 0.6823, 0.9532], ["N", 0.6436, 0.3276, 0.6971], ["Si", 0.0868, 0.8739, 0.7493], ["O", 0.3017, 0.7182, 0.7882], ["Si", 0.9199, 0.2281, 0.8441], ["N", 0.2465, 0.8672, 0.6263], ["Si", 0.5138, 0.195, 0.7175], ["N", 0.8152, 0.4973, 0.6724], ["N", 0.482, 0.9483, 0.7584], ["B", 0.6773, 0.588, 0.7923], ["N", 0.818, 0.4713, 0.9281], ["N", 0.9687, 0.9863, 0.6325], ["N", 0.0694, 0.3615, 0.8277], ["N", 0.0086, 0.1771, 0.9186], ["N", 0.5251, 0.8787, 0.9244], ["N", 0.8955, 0.1147, 0.7168], ["O", 0.8671, 0.3458, 0.847], ["N", 0.4872, 0.0032, 0.959], ["N", 0.5777, 0.2082, 0.7519], ["Si", 0.9936, 0.539, 0.9315], ["B", 0.1082, 0.9537, 0.693], ["Si", 0.2883, 0.1868, 0.7582], ["N", 0.9367, 0.4447, 0.7092], ["N", 0.7309, 0.2045, 0.9267], ["O", 0.0026, 0.4034, 0.9201], ["N", 0.648, 0.7647, 0.9566], ["Si", 0.3623, 0.321, 0.886], ["N", 0.706, 0.4821, 0.7881], ["B", 0.6739, 0.4539, 0.6805], ["N", 0.1842, 0.4407, 0.7811], ["N", 0.3272, 0.8082, 0.67], ["N", 0.203, 0.8636, 0.8832], ["O", 0.1215, 0.2129, 0.7979], ["B", 0.6761, 0.0055, 0.8236], ["O", 0.2213, 0.3352, 0.8887], ["N", 0.1468, 0.0294, 0.7693], ["B", 0.8337, 0.9328, 0.6439], ["N", 0.1568, 0.0162, 0.6672], ["O", 0.231, 0.1007, 0.6172], ["B", 0.5541, 0.586, 0.8818], ["O", 0.105, 0.5675, 0.7469], ["N", 0.6326, 0.7157, 0.894], ["O", 0.8618, 0.4839, 0.7511], ["O", 0.9813, 0.9649, 0.8212], ["B", 0.0683, 0.0731, 0.6541], ["O", 0.4335, 0.1432, 0.6466], ["N", 0.7666, 0.6231, 0.9611], ["O", 0.4081, 0.9748, 0.8106], ["N", 0.8216, 0.0591, 0.8309], ["N", 0.2334, 0.2998, 0.7422], ["B", 0.6362, 0.6264, 0.9585], ["N", 0.7869, 0.623, 0.6242]]}, "definitions": "The barrier for holes is the channel's valence edge less the insulator's, and that for electrons is the insulator's conduction edge less the channel's. By our own rule, the glass's valence edge passes over one filled level for every 20 anions, which in oxides usually puts it 0.2 to 0.7 eV under the highest, and with nitrogen can put it further. Its conduction edge passes over up to as many empty levels that are spread over fewer than ten atoms.", "run_times": ["r²SCAN and HSE06 on the channel's crystal (4 atoms): 11 s on 16 vCPUs (Intel Xeon).", "melt, quench and vibrations of the glass with PET-MAD, 6 runs (138 atoms): 3,521 to 3,657 s each on 4 vCPUs (AMD EPYC).", "r²SCAN relaxation of the glass in the DFT code, with no result, 2 runs: 239 to 408 s each on 16 vCPUs (AMD EPYC, Intel Xeon).", "r²SCAN relaxation of the glass in the DFT code, 4 runs (138 atoms): 131 to 384 s each on 16 vCPUs (AMD EPYC, Intel Xeon).", "levels of the glass in the DFT code, once with HSE06 and twice with dielectric-dependent PBE0, 4 runs (138 atoms): 196 to 480 s each on 16 vCPUs (AMD EPYC, Intel Xeon).", "melt and quench of the insulator on the channel with PET-MAD, 10 runs (317 atoms): 929 to 4,450 s each on 16 vCPUs (AMD EPYC, Intel Xeon).", "r²SCAN relaxation of the stack in the DFT code, 10 runs (407 atoms): 324 to 1,122 s each on 16 vCPUs (AMD EPYC, Intel Xeon)."]}